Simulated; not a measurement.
{"formula": "Ba3SrTi4O12", "space_group": "I4mm", "property": "shifts of the vibrations at Γ with pressure", "method": {"name": "harmonic modes at Γ, from force constants by perturbation theory in r²SCAN, in cells with 2% less and more volume, with the shape and atoms relaxed", "program": "The DFT code, with our own scripts for the modes and their slopes", "known_error": "In our tests on 14 insulators without moments, half of 62 measured slopes, all under 10 cm⁻¹ per GPa, were met within 0.4, and nine in ten within 1.1."}, "notes": ["A Grüneisen parameter is −d ln ν/d ln V, and a slope is that times the frequency over the bulk modulus, both at zero pressure and 0 K.", "A line whose frequency is imaginary or zero is given no shift.", "In our tests, two codes' Grüneisen parameters differed by up to 0.15 for lines above 170 cm⁻¹, and mostly by up to 0.4 for those from 90 to 150, and none under 90 was compared. For a line near 90 cm⁻¹ that pressure softens fast, they were −5.9 and −4.4.", "Polar modes are taken at their transverse frequencies.", "A negative frequency is an imaginary one.", "The remaining notes are on the crystal's structure and ground state.", "The gap in r²SCAN is typically 20 to 30% too narrow, by our tests."], "caution": "Some of these results are doubtful; see the notes after them.", "values": {"highest_mode_slope_cm-1_per_GPa": null, "highest_mode_gruneisen_parameter": null, "least_gruneisen_parameter_of_modes_from_50_cm-1": null, "modes": [{"frequency_cm-1": -106, "symmetry": "E", "allowed_in": "Raman and infrared", "gruneisen_parameter": null, "slope_cm-1_per_GPa": null, "kinetic_energy_and_motion": "O 55%, Ti 44%; stretches Ti–O"}, {"frequency_cm-1": -34, "symmetry": "B2", "allowed_in": "Raman", "gruneisen_parameter": null, "slope_cm-1_per_GPa": null, "kinetic_energy_and_motion": "Ti 95%; stretches Ti–O"}, {"frequency_cm-1": 53, "symmetry": "A2", "allowed_in": "neither Raman nor infrared", "gruneisen_parameter": null, "slope_cm-1_per_GPa": null, "kinetic_energy_and_motion": "Ti 93%; stretches Ti–O"}, {"frequency_cm-1": 94, "symmetry": "A1", "allowed_in": "Raman and infrared", "gruneisen_parameter": null, "slope_cm-1_per_GPa": null, "kinetic_energy_and_motion": "Sr 82%"}, {"frequency_cm-1": 106, "symmetry": "E", "allowed_in": "Raman and infrared", "gruneisen_parameter": null, "slope_cm-1_per_GPa": null, "kinetic_energy_and_motion": "Sr 61%, Ba 33%"}, {"frequency_cm-1": 106, "symmetry": "B1", "allowed_in": "Raman", "gruneisen_parameter": null, "slope_cm-1_per_GPa": null, "kinetic_energy_and_motion": "Ba 91%"}, {"frequency_cm-1": 107, "symmetry": "A1", "allowed_in": "Raman and infrared", "gruneisen_parameter": null, "slope_cm-1_per_GPa": null, "kinetic_energy_and_motion": "Ba 96%"}, {"frequency_cm-1": 109, "symmetry": "E", "allowed_in": "Raman and infrared", "gruneisen_parameter": null, "slope_cm-1_per_GPa": null, "kinetic_energy_and_motion": "Ba 88%"}, {"frequency_cm-1": 113, "symmetry": "E", "allowed_in": "Raman and infrared", "gruneisen_parameter": null, "slope_cm-1_per_GPa": null, "kinetic_energy_and_motion": "Ba 76%, Sr 17%"}, {"frequency_cm-1": 164, "symmetry": "A1", "allowed_in": "Raman and infrared", "gruneisen_parameter": null, "slope_cm-1_per_GPa": null, "kinetic_energy_and_motion": "O 42%, Ba 34%, Ti 19%"}, {"frequency_cm-1": 169, "symmetry": "A1", "allowed_in": "Raman and infrared", "gruneisen_parameter": null, "slope_cm-1_per_GPa": null, "kinetic_energy_and_motion": "O 91%"}, {"frequency_cm-1": 170, "symmetry": "B1", "allowed_in": "Raman", "gruneisen_parameter": null, "slope_cm-1_per_GPa": null, "kinetic_energy_and_motion": "O 99%"}, {"frequency_cm-1": 170, "symmetry": "E", "allowed_in": "Raman and infrared", "gruneisen_parameter": null, "slope_cm-1_per_GPa": null, "kinetic_energy_and_motion": "Ba 36%, Ti 32%, O 26%"}, {"frequency_cm-1": 210, "symmetry": "B1", "allowed_in": "Raman", "gruneisen_parameter": null, "slope_cm-1_per_GPa": null, "kinetic_energy_and_motion": "O 99%"}, {"frequency_cm-1": 241, "symmetry": "E", "allowed_in": "Raman and infrared", "gruneisen_parameter": null, "slope_cm-1_per_GPa": null, "kinetic_energy_and_motion": "O 54%, Ti 33%"}, {"frequency_cm-1": 248, "symmetry": "B2", "allowed_in": "Raman", "gruneisen_parameter": null, "slope_cm-1_per_GPa": null, "kinetic_energy_and_motion": "Ti 94%"}, {"frequency_cm-1": 272, "symmetry": "E", "allowed_in": "Raman and infrared", "gruneisen_parameter": null, "slope_cm-1_per_GPa": null, "kinetic_energy_and_motion": "O 78%, Ti 18%"}, {"frequency_cm-1": 274, "symmetry": "B1", "allowed_in": "Raman", "gruneisen_parameter": null, "slope_cm-1_per_GPa": null, "kinetic_energy_and_motion": "O 84%"}, {"frequency_cm-1": 293, "symmetry": "A1", "allowed_in": "Raman and infrared", "gruneisen_parameter": null, "slope_cm-1_per_GPa": null, "kinetic_energy_and_motion": "O 69%, Ti 29%"}, {"frequency_cm-1": 296, "symmetry": "B1", "allowed_in": "Raman", "gruneisen_parameter": null, "slope_cm-1_per_GPa": null, "kinetic_energy_and_motion": "O 90%"}, {"frequency_cm-1": 300, "symmetry": "E", "allowed_in": "Raman and infrared", "gruneisen_parameter": null, "slope_cm-1_per_GPa": null, "kinetic_energy_and_motion": "O 95%"}, {"frequency_cm-1": 326, "symmetry": "B2", "allowed_in": "Raman", "gruneisen_parameter": null, "slope_cm-1_per_GPa": null, "kinetic_energy_and_motion": "O 100%"}, {"frequency_cm-1": 332, "symmetry": "A1", "allowed_in": "Raman and infrared", "gruneisen_parameter": null, "slope_cm-1_per_GPa": null, "kinetic_energy_and_motion": "Ti 56%, O 43%"}, {"frequency_cm-1": 340, "symmetry": "E", "allowed_in": "Raman and infrared", "gruneisen_parameter": null, "slope_cm-1_per_GPa": null, "kinetic_energy_and_motion": "O 96%"}, {"frequency_cm-1": 346, "symmetry": "A2", "allowed_in": "neither Raman nor infrared", "gruneisen_parameter": null, "slope_cm-1_per_GPa": null, "kinetic_energy_and_motion": "O 98%"}, {"frequency_cm-1": 357, "symmetry": "E", "allowed_in": "Raman and infrared", "gruneisen_parameter": null, "slope_cm-1_per_GPa": null, "kinetic_energy_and_motion": "O 98%"}, {"frequency_cm-1": 367, "symmetry": "E", "allowed_in": "Raman and infrared", "gruneisen_parameter": null, "slope_cm-1_per_GPa": null, "kinetic_energy_and_motion": "O 84%"}, {"frequency_cm-1": 377, "symmetry": "A2", "allowed_in": "neither Raman nor infrared", "gruneisen_parameter": null, "slope_cm-1_per_GPa": null, "kinetic_energy_and_motion": "O 95%; stretches Ti–O"}, {"frequency_cm-1": 389, "symmetry": "B2", "allowed_in": "Raman", "gruneisen_parameter": null, "slope_cm-1_per_GPa": null, "kinetic_energy_and_motion": "O 95%; stretches Ti–O"}, {"frequency_cm-1": 414, "symmetry": "A2", "allowed_in": "neither Raman nor infrared", "gruneisen_parameter": null, "slope_cm-1_per_GPa": null, "kinetic_energy_and_motion": "O 100%; stretches Ti–O"}, {"frequency_cm-1": 452, "symmetry": "B1", "allowed_in": "Raman", "gruneisen_parameter": null, "slope_cm-1_per_GPa": null, "kinetic_energy_and_motion": "Ti 65%, O 32%"}, {"frequency_cm-1": 453, "symmetry": "E", "allowed_in": "Raman and infrared", "gruneisen_parameter": null, "slope_cm-1_per_GPa": null, "kinetic_energy_and_motion": "Ti 69%, O 28%"}, {"frequency_cm-1": 457, "symmetry": "A1", "allowed_in": "Raman and infrared", "gruneisen_parameter": null, "slope_cm-1_per_GPa": null, "kinetic_energy_and_motion": "O 69%, Ti 30%"}, {"frequency_cm-1": 469, "symmetry": "A1", "allowed_in": "Raman and infrared", "gruneisen_parameter": null, "slope_cm-1_per_GPa": null, "kinetic_energy_and_motion": "O 65%, Ti 33%"}, {"frequency_cm-1": 475, "symmetry": "B1", "allowed_in": "Raman", "gruneisen_parameter": null, "slope_cm-1_per_GPa": null, "kinetic_energy_and_motion": "O 93%"}, {"frequency_cm-1": 479, "symmetry": "A1", "allowed_in": "Raman and infrared", "gruneisen_parameter": null, "slope_cm-1_per_GPa": null, "kinetic_energy_and_motion": "O 98%"}, {"frequency_cm-1": 484, "symmetry": "E", "allowed_in": "Raman and infrared", "gruneisen_parameter": null, "slope_cm-1_per_GPa": null, "kinetic_energy_and_motion": "O 97%; stretches Ti–O"}, {"frequency_cm-1": 497, "symmetry": "B2", "allowed_in": "Raman", "gruneisen_parameter": null, "slope_cm-1_per_GPa": null, "kinetic_energy_and_motion": "O 94%; stretches Ti–O"}, {"frequency_cm-1": 545, "symmetry": "A1", "allowed_in": "Raman and infrared", "gruneisen_parameter": null, "slope_cm-1_per_GPa": null, "kinetic_energy_and_motion": "O 98%; stretches Ti–O"}, {"frequency_cm-1": 559, "symmetry": "E", "allowed_in": "Raman and infrared", "gruneisen_parameter": null, "slope_cm-1_per_GPa": null, "kinetic_energy_and_motion": "O 69%, Ti 30%; stretches Ti–O"}, {"frequency_cm-1": 742, "symmetry": "B2", "allowed_in": "Raman", "gruneisen_parameter": null, "slope_cm-1_per_GPa": null, "kinetic_energy_and_motion": "O 100%; stretches Ti–O"}, {"frequency_cm-1": 768, "symmetry": "E", "allowed_in": "Raman and infrared", "gruneisen_parameter": null, "slope_cm-1_per_GPa": null, "kinetic_energy_and_motion": "O 92%; stretches Ti–O"}], "bulk_modulus_GPa": 121, "percent_change_of_axes_for_1_percent_of_volume": {"a": 0.13, "c": 0.75}}, "structure": {"cell": {"a": 7.912, "c": 8.123}, "sites": [["Ba", "2a", 0, 0, 0], ["Ba", "4b", 0, 0.5, 0.0006], ["Sr", "2a", 0, 0, 0.5089], ["Ti", "8c", 0.2492, 0.2492, 0.2591], ["O", "8c", 0.2466, 0.2466, 0.4848], ["O", "8d", 0.2476, 0, 0.7399], ["O", "8d", 0.2492, 0, 0.2408]], "relaxed_in": "r²SCAN", "starting_structure": "an ordered model of a disordered alloy, made by putting other elements into a structure from the Materials Project or the Crystallography Open Database and relaxing it with the learned potential PET-OMat"}, "ground_state": {"method": "r²SCAN", "program": "dft", "energy_above_hull_meV_per_atom": 6, "magnetic_order": "none"}, "notes_on_the_results": {"notes": ["The line at 559 cm⁻¹ moves too unevenly on the two sides to have a single slope. Squeezing and stretching give Grüneisen parameters of −0.74 and −0.40. Any other figure for such a line is the mean of the two sides', and counts as no value.", "An imaginary frequency means that in r²SCAN the crystal would distort along that vibration. Moving the atoms along the vibration at 106i cm⁻¹ would lower the space group to Cm, or further, depending on how its components are combined.", "No shift counts as a value, since the structure is unstable as calculated.", "Its harmonic spectrum, by frozen waves, has a mode of 106i cm⁻¹ at Γ, so the crystal may distort at 0 K, and all of this is for the undistorted structure."]}, "run_times": {"this_property": ["r²SCAN relaxation in a fixed cell, 7 runs (20 atoms, 192 k-points): from 11 s (1 step) to 25 s (5 steps) on 16 vCPUs (AMD EPYC), summing to 2.3 min.", "r²SCAN DFPT Γ-point phonons with their ground state, 3 runs (20 atoms, 4×4×4 k-mesh): 71 to 76 s each on 16 vCPUs (AMD EPYC), summing to 3.7 min.", "Together these used 96 vCPU-minutes."]}}